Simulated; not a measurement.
{"formula": "Ag2HgSiS4", "space_group": "Pmn2_1", "property": "point defect", "of": {"defect": "S on Si's site"}, "method": {"name": "r²SCAN supercell at one k-point, searched from several starting structures in PBEsol, corrected for its size, and set against HSE06's band edges", "program": "VASP 6.6.1, with our DFT code for the band edges and the permittivity, and pydefect 0.10.1 for the correction"}, "notes": ["Charges from +2 to −2 were calculated, in a supercell of 48 atoms whose images lie 9.7 Å apart. There, at one mean-value k-point, away from Γ, VASP relaxed 19 defect structures with PBEsol, and then, with r²SCAN, the best at each charge that the defect held. A relaxation stops, often at its first step in the second functional, once it is predicted to gain under 4 meV more in the first or 8 meV in the second, and that gain is counted. One that runs out of steps may have up to 50 meV left. The size correction (after Kumagai and Oba) uses a static permittivity of 9.7 to 16.7 by axis.", "The remaining notes are on the crystal's structure and ground state.", "r²SCAN puts Cu's and Ag's filled d levels too high, so such a compound's gap is typically 0.6 to 1.1 eV too narrow, and can close."], "caution": "Some of these results are doubtful; see the notes after them.", "values": {"host_band_gap_eV": 1.65, "stable_charges": null, "transition_levels": [{"charges": "+2/+1", "above_valence_band_eV": 0.34, "below_conduction_band_eV": 1.32}, {"charges": "+1/0", "above_valence_band_eV": 0.65, "below_conduction_band_eV": 1.0}, {"charges": "0/-1", "above_valence_band_eV": null, "below_conduction_band_eV": null}, {"charges": "-1/-2", "above_valence_band_eV": null, "below_conduction_band_eV": null}], "formation_energy_with_fermi_level_at_valence_band_top_eV": {"+2": 1.05, "+1": 1.38, "0": 2.04, "-1": null, "-2": 3.67}, "formation_energy_with_fermi_level_in_mid_gap_eV": null, "growth_for_these_energies": {"favours_the_defect": "most", "chemical_potentials_from_elements_at_0_K_eV": {"S": 0.0, "Si": -2.42}, "in_equilibrium_with": ["elemental S", "solid HgS from the Materials Project", "solid Ag₈SiS₆ from the Materials Project"]}, "opposite_growth": {"chemical_potentials_from_elements_at_0_K_eV": {"S": -0.56, "Si": -1.15}, "in_equilibrium_with": ["elemental Ag", "elemental Hg", "solid SiS₂ from the Materials Project"], "adds_to_formation_energy_eV": 1.83}, "unpaired_electrons": {"+2": 0, "+1": 1, "0": 0, "-2": 0}, "capture_of_a_carrier": {"charge_before": 1, "captures": "electron", "zero_phonon_line_eV": 1.0, "relaxation_energy_eV": 0.28, "mean_phonon_energy_meV": 29, "huang_rhys_factor": null, "classical_barrier_to_nonradiative_capture_eV": 0.45, "emission_peak_if_radiative_eV": 0.72, "emission_width_at_300_K_eV": 0.3}}, "structure": {"cell": {"a": 7.665, "b": 7.04, "c": 6.636}, "sites": [["Ag", "4b", 0.2412, 0.1707, 0], ["Hg", "2a", 0, 0.3673, 0.4858], ["Si", "2a", 0, 0.6756, 0.9825], ["S", "2a", 0, 0.3913, 0.8726], ["S", "2a", 0, 0.6852, 0.3037], ["S", "4b", 0.2252, 0.827, 0.8778]], "relaxed_in": "r²SCAN", "starting_structure": "a guess, made by putting other elements into another crystal's structure, and relaxing or resizing it with learned potentials"}, "ground_state": {"method": "r²SCAN", "program": "our DFT code", "energy_above_hull_meV_per_atom": 0, "magnetic_order": "none"}, "notes_on_the_results": {"notes": ["Aligned by the mean electrostatic potential, HSE06's valence-band top lies 0.50 eV below r²SCAN's, and its conduction-band bottom 0.23 eV above r²SCAN's, whose gap is 0.93 eV with the supercell's settings. These values leave out spin–orbit coupling, which hardly changes the ground state's gap. Unless it is said below, a deep level stays put while those edges move, so its depth changes by that edge's shift.", "The level (−1/−2) isn't settled: at a charge of −1, the search for a trapped hole found only one that has at most a quarter of its orbital on any one atom, and whose depth this method can't give. Such a carrier can still be a small polaron that one atom shares with its neighbours. By r²SCAN or r²SCAN+rVV10, with the self-interaction taken out, most that we examined had over two thirds of their orbital on seven atoms. Whatever that state's energy, the charges 0 and −2 cross 0.82 eV above the valence-band top and 0.84 eV below the conduction-band bottom. The charge of 0 may not be stable at all, since the state at a charge of −1 may lie lower.", "At a charge of +2, it has 4 S at 2.02 to 2.08 Å, where Si had 4 S at 2.14 Å. At a charge of +1, with one unpaired electron and 46% of the atoms' spin on one S, it has 3 S at 2.04 to 2.16 Å, where Si had 4 S at 2.14 Å (of which 1 S is now 2.76 Å away). At a charge of 0, it has 3 S at 2.10 to 2.22 Å, where Si had 4 S at 2.14 Å (of which 1 S is now 2.68 Å away). At a charge of −2, it has 2 S at 2.05 to 2.10 Å, where Si had 4 S at 2.14 Å (of which 2 S are now 3.33 Å away), and lies 1.3 Å off the site, and 2 Hg atoms have moved 1.2 to 1.3 Å towards the defect's site.", "At a charge of +1 the defect can capture an electron from the conduction-band bottom, which frees 1.00 eV. The atoms then move, by 6.0 amu^½ Å in mass-weighted distance, and give 0.28 eV to phonons, so the emission peaks at 0.72 eV. Of that relaxation, 0.11 eV is the correction for the cell's size, mostly for the ions' polarisation beyond it. The motion and its forces are only those within the cell. By the forces that set off that motion, the phonons' mean energy is 29 meV, and so the Huang–Rhys factor is 9.7. That makes the band 0.21 eV wide at half its height in the cold, and 0.30 eV at 300 K. The two states' parabolas cross 0.45 eV up, which is the classical barrier to capture without light. Any error in HSE06's gap passes into these energies. Stiff modes rule the phonons' mean energy, and far softer ones the atoms' motion, so that Huang–Rhys factor can't be trusted. In our tests in GaN, this method's emission peaks were 0.15 to 0.9 eV too low.", "These further numbers aren't settled. A state at a charge of −1 isn't counted, since a carrier might trap itself more deeply. If it is counted, then by r²SCAN's own states, at +2, +1, 0, −1 and −2, the metastable (−1/−2) lies 0.45 eV above the valence-band top. At a charge of −1 the search for a trapped hole found one that is bound by 0.43 eV, but only 17% of it lies on its leading atom. The distortion that traps the hole costs 0.30 eV, so that its light would peak at 0.92 eV.", "There is only a bound on the energy at a charge of −1, so the levels on either side aren't settled, and nor is the energy in mid-gap.", "These numbers aren't settled, and are only for information. The charges that came out stable are +2, +1, 0 and −2. With the Fermi level at the valence-band top, the formation energy came out at 3.42 eV or less at a charge of −1. A bound isn't a run's energy, but that of the next charge with a weakly bound carrier added. Counted from the valence-band top, the runs put the level (0/−2) at 0.82 eV. In mid-gap the formation energy came out at 2.02 eV.", "The level (+2/+1) lies inside r²SCAN's own valence band, and would leave the gap if it moved with that edge to HSE06's. Only the nearest neighbours are listed, so longer bonds may be left out."], "on_the_method": {"known_error": "This sort of defect wasn't checked systematically, but donors' levels deeper than 0.1 eV were 0.4 eV from measured ones on average, and anion vacancies' 0.6 eV; formation energies were 0.5 eV off for Schottky and Frenkel pairs, nearly all in halides, and a like calculation of neutral oxygen vacancies was 0.8 eV off."}}, "run_times": {"this_property": ["Our DFT code, r²SCAN single point (16 atoms, 36 k-points): 14 s on 4 vCPUs (AMD EPYC).", "Our DFT code, HSE06 single point (16 atoms, 54 k-points): 2.8 min on 16 vCPUs (AMD EPYC).", "Our DFT code, r²SCAN single point with band energies (16 atoms, 54 k-points, bands at 4 k-points): 20 s on 4 vCPUs (AMD EPYC).", "Our DFT code, r²SCAN DFPT Γ-point phonons, permittivity and Born charges with their ground state (16 atoms, 72 k-points, 294-point k-mesh for the density and further k-points of its own for the field's response): 4.0 min on 16 vCPUs (AMD EPYC).", "Our DFT code, r²SCAN DFPT Γ-point phonons with their ground state (16 atoms, 250 k-points): 3.8 min on 16 vCPUs (AMD EPYC).", "pydefect, finite-size charge corrections, 23 runs: 2 to 4 s each on 4 vCPUs (AMD EPYC), summing to 57 s.", "Its runs, timed or not, include those on the perfect crystal, and any on an element, but not those behind its hull of competing phases."]}}